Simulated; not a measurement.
{"formula": "Ba2Pd6AuBi", "space_group": "R-3", "property": "band gap", "method": {"name": "HSE06, without phonons or spin–orbit coupling, but for the values that name the coupling", "program": "dft", "known_error": "In our tests HSE06 closed several narrow gaps, of up to 0.3 eV, and an optical one of 0.75 eV. A zero can also be false where the real crystal has a lower symmetry."}, "structure": {"cell": {"a": 7.08, "c": 16.123}, "sites": [["Ba", "6c", 0, 0, 0.1972], ["Pd", "18f", 0.0414, 0.2504, 0.6334], ["Au", "3a", 0, 0, 0], ["Bi", "3b", 0, 0, 0.5]], "relaxed_in": "r²SCAN", "starting_structure": "a calculated one from the Alexandria database"}, "values": {"band_gap_eV": 0.0, "band_gap_with_spin_orbit_eV": 0.0}, "ground_state": {"method": "r²SCAN", "program": "dft", "energy_above_hull_meV_per_atom": 78, "band_gap_eV": 0.0, "band_gap_with_spin_orbit_eV": 0.0, "magnetic_order": "none"}, "notes_on_the_results": {"notes": ["The valence and conduction bands overlap, by at least 0.28 eV.", "When HSE06 is made self-consistent with spin–orbit coupling, any gap is still under 0.05 eV."]}, "run_times": {"this_property": ["HSE06 single point with band energies (10 atoms, 4×4×4 k-mesh, bands at 9 k-points): 71 s on 16 vCPUs (Intel Xeon).", "HSE06+SOC single point with band energies (10 atoms, 4×4×4 k-mesh, bands at 1 k-point): 5.2 min on 32 vCPUs (Intel Xeon).", "Together these used 3.1 vCPU-hours."]}}